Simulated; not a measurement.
{"formula": "Nb4GaSiC2", "space_group": "P-6m2", "property": "orbital make-up of the electronic states", "method": {"name": "r²SCAN, with Löwdin's projections of the states", "program": "our DFT code", "known_error": "In our tests on 61 crystals, our DFT code and VASP agreed within 0.05 eV on a centre and 1 point on a share nine times in ten, but another choice of orbitals often changes a share by 10 to 60% of itself, and typically moves a centre by 0.1 eV, or by 0.3 for an early metal's d and 0.7 for a metal's p."}, "notes": ["Our DFT code projects the states on free atoms' orbitals, made orthogonal by Löwdin's method, and our own script averages over energy, so counts and shares are approximate.", "A shell's centre is the mean energy of the middle 80% of its filled states, over all its element's atoms, and its marks are the means around their 10% and 90% points. Its count includes its share of the bonds, so a formally empty shell has one too.", "Energies are from the Fermi level, and states are counted down to −17 eV. A shell may have gaps between its marks, so its centre is a mean and needn't be a level. Weight in a distant band can pull a mark far out, and the centre too.", "Densities of states are of both spins, and are converged to about 5%, except beside narrow peaks and in dips. Those at the Fermi level are averaged over about 0.1 eV, so beside a steep edge they take in its tail.", "The rest of the states lies in shells that aren't named, such as most elements' outer s, or in no orbital, as between the atoms. Most metals' empty p shells aren't projected on, so their neighbours' counts and shares take in part of that weight."], "structure": {"cell": {"a": 3.188, "c": 12.894}, "sites": [["Nb", "2g", 0, 0, 0.352], ["Nb", "2h", "1/3", "2/3", 0.165], ["Ga", "1a", 0, 0, 0], ["Si", "1d", "1/3", "2/3", 0.5], ["C", "2i", "2/3", "1/3", 0.2569]], "relaxed_in": "r²SCAN", "starting_structure": "a calculated one from the Open Quantum Materials Database"}, "values": {"filled_shells": {"Nb 4d": {"electrons_per_atom": 4.1, "centre_eV": -3.28, "lower_mark_eV": null, "upper_mark_eV": -0.6}, "Ga 4s": {"electrons_per_atom": 1.1, "centre_eV": -6.43, "lower_mark_eV": -8.6, "upper_mark_eV": -3.6}, "Ga 4p": {"electrons_per_atom": 2.1, "centre_eV": -2.85, "lower_mark_eV": -7.1, "upper_mark_eV": -1.3}, "Si 3p": {"electrons_per_atom": 2.7, "centre_eV": -3.28, "lower_mark_eV": -6.6, "upper_mark_eV": -1.0}, "C 2p": {"electrons_per_atom": 3.1, "centre_eV": -4.62, "lower_mark_eV": -5.9, "upper_mark_eV": -3.2}}, "states_at_the_fermi_level_per_eV_per_atom": 0.32, "mean_states_per_eV_per_atom_in_ranges_from_the_fermi_level": {"−1.5 to 0 eV": 0.37, "−0.3 to 0 eV": 0.42, "0 to 0.3 eV": 0.3, "0 to 1.5 eV": 0.45}, "shares_at_the_fermi_level_percent": {"Nb 4d": 77, "Si 3p": 11, "C 2p": 5, "Ga 4p": 4, "the rest": 3}, "states_at_the_fermi_level_per_eV_per_atom_of_its_element": {"Nb 4d": 0.49, "Ga 4s": 0.007, "Ga 4p": 0.1, "Si 3p": 0.27, "C 2p": 0.061}}, "ground_state": {"method": "r²SCAN", "program": "our DFT code", "energy_above_hull_meV_per_atom": 54, "magnetic_order": "none"}, "notes_on_the_results": {"notes": ["Part of Nb 4d lies far down, among the s bands, which pull its lower mark down to −7.9 eV, so that isn't given as a value.", "Within 1.5 eV of the Fermi level the density of states, per eV and atom and averaged over about 0.1 eV, is highest (0.61) at +1.40 eV. Within 1.5 eV of the Fermi level it is lowest (0.27) at −0.70 eV."]}, "run_times": {"this_property": ["Our DFT code, r²SCAN single point with density of states (8 atoms, 507 k-points, 2,880-point k-mesh for the density of states): 48 s on 4 vCPUs (AMD EPYC)."]}}